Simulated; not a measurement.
{"formula": "Gd2Sn1.5Ru0.5O7", "space_group": "Fd-3m", "property": "random alloy", "of": {"alloy": "Gd2(Sn1-xRux)2O7", "x": 0.25}, "method": {"name": "r²SCAN on a special quasirandom cell of 88 atoms, at 0 K and without the entropy of mixing; the gap is HSE06's without spin–orbit coupling, from that cell's highest filled level to its lowest empty one", "program": "The DFT code, and icet 4.0 for the arrangement", "known_error": "In our one test on a magnet of a 4d or 5d metal HSE06's gap was about 2 eV wider than the measured one, and in 44 magnetic insulators of 3d metals it missed by 0.7 eV on average."}, "notes": ["The gap is that of one small arrangement, whose outermost levels may lie on a few atoms, so it can differ in a larger cell.", "In our tests two codes' mixing energies differed by up to 1.3 meV per atom, which here would be 0.04 eV in the interaction parameter.", "Without a U, r²SCAN's gap in a compound with moments on an open d shell can be several times too narrow, or missing.", "HSE06 can hold up the moments of an open d shell, and open a false gap in a compound that is really a metal, or make a real gap far too wide.", "r²SCAN can choose the wrong magnetic order for an end member, or give one to a crystal that really has none.", "Spin–orbit coupling is left out, though it is strong on Ru, and can change or remove the moments, and with them the order and any gap.", "The cell holds only 4 Ru atoms, so it is a rough stand-in for a random alloy.", "The distances are means over each shared site's 6 nearest atoms."], "values": {"band_gap_eV": 2.19, "mixing_energy_meV_per_atom": 7.9, "interaction_parameter_eV_per_shared_site": 0.231, "formation_energy_eV_per_atom": -2.692, "net_spin_moment_μB_per_atom": null, "mean_sizes_of_spin_moments_in_atomic_spheres_μB": {"Gd": 6.85, "Ru": 1.23}, "density_g_per_cm3": 7.69, "volume_Å3_per_atom": 12.85, "volume_above_vegards_law_percent": 0.1, "mean_nearest_neighbour_distances_Å": {"Sn–O": 2.06, "Ru–O": 2.01}}, "structure": {"origin_choice": 2, "cell": {"a": 10.419}, "sites": [["Gd", "16c", 0, 0, 0], [{"Sn": 0.75, "Ru": 0.25}, "16d", 0.5, 0.5, 0.5], ["O", "8a", 0.125, 0.125, 0.125], ["O", "48f", 0.4144, 0.125, 0.125]], "relaxed_in": "r²SCAN", "starting_structure": "one between the relaxed Gd2Sn2O7 and Gd2Ru2O7, both begun in the structure of Gd2Sn2O7, which is a calculated one from the Materials Project"}, "ground_state": {"method": "r²SCAN", "program": "dft", "energy_above_hull_meV_per_atom": 8}, "notes_on_the_results": {"notes": ["The cell's spins were started in the antiferromagnetic order that was found for Gd2Sn2O7. No other start was tried, so a lower state may exist, and a real alloy's spins may be disordered. The mixing energy is taken from each end member's own lowest state, which for Gd2Ru2O7 is antiferromagnetic.", "Gd2Sn2O7 has no spin on some or all of the sites of Ru, whose spins were started all parallel, which needn't be their own order.", "The structure is the supercell's average, in Gd2Sn2O7's symmetry, and the atoms lie up to 0.05 Å from its sites. A learned potential took the relaxation's first steps, and DFT finished it.", "The formation energy is relative to ferromagnetic hcp Gd, hcp Ru, grey Sn and O₂ molecules.", "The cell's net moment of 0.09 μB per atom doesn't count as a value, since it may depend on this one arrangement, and on how its spins were started."]}, "run_times": {"this_property": ["r²SCAN single point, 8 runs (22 atoms, spin-polarised): from 6 s (3×3×3 k-mesh, light settings) to 40 s (5×5×5 k-mesh) on 4 vCPUs, summing to 2.2 min.", "r²SCAN single point, 2 runs (44 atoms, 32 k-points, spin-polarised, light settings): 14 to 15 s each on 16 vCPUs (AMD EPYC).", "r²SCAN relaxation (22 atoms, 3×3×3 k-mesh, spin-polarised, 5 steps): 15 s on 4 vCPUs (Intel Xeon 6975P-C).", "r²SCAN single point with band energies (22 atoms, 5×5×5 k-mesh, bands at 51 k-points, spin-polarised): 4 s on one H100 GPU.", "r²SCAN single point with band energies, 2 runs (22 atoms, spin-polarised): 25 s (3×3×3 k-mesh, bands at 10 k-points) and 68 s (5×5×5 k-mesh, bands at 4 k-points) on 4 vCPUs (Intel Xeon).", "r²SCAN+SOC single point with band energies (22 atoms, 3×3×3 k-mesh, bands at 10 k-points): 99 s on 16 vCPUs (AMD EPYC).", "The learned potential PET-OMat, first guess at the structure, which DFT may not use (22 atoms): 9 s on 4 vCPUs (AMD EPYC).", "r²SCAN single point, 4 runs (22 atoms, spin-polarised): from 22 s (128 k-points, light settings) to 35 s (4×4×4 k-mesh) on 4 vCPUs (Intel Xeon), summing to 1.9 min.", "r²SCAN single point, 29 runs (spin-polarised): from 11 s (22 atoms, 5×5×5 k-mesh, light settings) to 6.5 min (88 atoms, 45 k-points) on 16 vCPUs (Intel Xeon), summing to 20 min.", "r²SCAN relaxation, 5 runs (spin-polarised): from 23 s (22 atoms, 5×5×5 k-mesh, 6 steps) to 13 min (88 atoms, 3×3×3 k-mesh, 5 steps) on 16 vCPUs (Intel Xeon), summing to 16 min.", "r²SCAN single point with band energies, 4 runs (spin-polarised): from 98 s (44 atoms, 216 k-points, bands at 48 k-points) to 36 min (88 atoms, 45 k-points, bands at 107 k-points) on 16 vCPUs (Intel Xeon), summing to 59 min.", "The learned potential PET-OMat, relaxations of the shaken end members, with the choice of their supercell (88 atoms): 25 s on 4 vCPUs (AMD EPYC).", "icet and the learned potential PET-OMat, search for a special quasirandom structure, and its relaxation to start DFT from (88 atoms): 25 s on 4 vCPUs (AMD EPYC).", "HSE06 single point with band energies (88 atoms, 8 k-points, bands at 3 k-points, spin-polarised): 21 min on 32 vCPUs (Intel Xeon).", "Together these used 37 vCPU-hours and 4 s of an H100.", "Of these, the runs added for a random alloy's supercell (methods run: r²SCAN, a learned potential, HSE06) used 37 vCPU-hours and 4 s of an H100.", "A calculation may also rest on runs that weren't added for it.", "Its runs, timed or not, include those on its pure end members."]}}